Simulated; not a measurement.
{"formula": "HfTe3", "space_group": "P2_1/m", "property": "dilute substitutional solute", "of": {"solute": "In"}, "method": {"name": "r²SCAN+rVV10 supercell, relaxed in a fixed cell and corrected for its strain", "program": "dft", "known_error": "In pure non-magnetic metals, plain r²SCAN missed 22 measured heats of solution by 0.13 eV on average and up to 0.5, 32 changes of volume by 0.6 Å³ and up to 3.8, with transition metals' the worst, and 18 bindings with a vacancy by 0.07 eV and up to 0.2, and all three heats at saturation were 0.3 to 0.7 eV too high; no compound was checked."}, "notes": ["One atom of In took the place of one of Hf or Te in a supercell of 48 atoms that repeats every 11.0 Å, and the atoms were relaxed in the fixed cell. Each of four unlike sites was calculated.", "An element's sites are numbered in the order in which the structure lists them.", "The values leave out spin–orbit coupling."], "caution": "Some of these results are doubtful; see the notes after them.", "values": {"replaces": "Hf", "heat_of_solution_from_its_element_eV": 0.18, "chemical_potential_of_the_replaced_atom_for_that_heat_from_its_element_eV": -2.89, "heat_of_solution_at_saturation_eV": 1.19, "change_of_volume_Å3_per_solute_atom": 13.0}, "structure": {"cell": {"a": 5.891, "b": 3.918, "c": 10.19, "beta": 98.04}, "sites": [["Hf", "2e", 0.2103, 0.25, 0.3334], ["Te", "2e", 0.0718, 0.25, 0.8291], ["Te", "2e", 0.5927, 0.25, 0.8346], ["Te", "2e", 0.7367, 0.25, 0.4487]], "relaxed_in": "r²SCAN+rVV10", "starting_structure": "a calculated one from the Materials Project"}, "ground_state": {"method": "r²SCAN+rVV10", "program": "dft", "energy_above_hull_meV_per_atom": 13, "magnetic_order": "none"}, "notes_on_the_results": {"notes": ["Its heat of solution on Hf is 0.18 eV, counted from fcc In (space group Fm-3m). That is for the growth of the host that favours the solute most, with a chemical potential, counted from the element at 0 K, of −2.89 eV for Hf, in equilibrium with solid HfTe₅ from the Materials Project and solid HfTe₂ from the Materials Project. The heat would be 0.45 eV on Te1, 0.50 eV on Te2 and 1.05 eV on Te3, in the growth that favours each. At saturation the heat on Hf is 1.19 eV, with chemical potentials, counted from the elements at 0 K, of −1.01 eV for In and −2.89 eV for Hf, in equilibrium with solid HfTe₅ from the Materials Project, solid HfTe₂ from the Materials Project and solid In₂Te₃ from our own calculations. That heat depends on how stable solid In₂Te₃ really is, for which only a predicted structure was used. The higher the heat at saturation, the less dissolves.", "With the In on Hf, relaxing moves the nearest atoms: 8 Te by between 0.43 Å inwards and 0.49 Å outwards. The In ends 0.47 Å off the site, and as nearest neighbours has 8 Te at 2.85 to 3.76 Å. By the cell's stress and the host's bulk modulus, each atom of In would swell the crystal by 13.0 Å³, or 45% of a mean atom's volume. For the fixed cell's strain, 0.02 eV has been taken off its energy there. This state has no moments, and no run started with one on the solute.", "On Te1 the In would change the volume by −1.3 Å³, ends 0.80 Å off the site, and has 4 Te at 2.78 to 3.21 Å and 2 Hf at 3.14 Å. On Te2 it would change the volume by −0.5 Å³, ends 0.87 Å off the site, and has 4 Te at 2.78 to 3.21 Å and 2 Hf at 3.14 Å. On Te3 it would change the volume by +2.7 Å³, and has 4 Hf at 3.26 to 3.37 Å and 10 Te at 3.32 to 3.89 Å.", "No site between the atoms was calculated. Each cell was relaxed again after the In had been pushed 0.3 Å off its place, so that no symmetry could hold it. That lowered the cell's energy by 0.22 eV for the lone In on Hf, and the results above are for that form. A lower form may still have been missed. Zero-point motion and the entropy of vibrations are left out."]}, "run_times": {"this_property": ["Choice of a supercell: 2 s on 16 vCPUs (AMD EPYC).", "r²SCAN+rVV10 single point (8 atoms, 720 k-points): 20 s on 16 vCPUs (AMD EPYC).", "r²SCAN+rVV10 single point, 7 runs: from 19 s (8 atoms, 720 k-points) to 5.4 min (48 atoms, 120 k-points) on 16 vCPUs (AMD EPYC), summing to 18 min.", "r²SCAN+rVV10 relaxation in a fixed cell, 13 runs (48 atoms, 16 k-points): from 51 s (5 steps) to 2.4 min (9 steps) on 16 vCPUs (AMD EPYC), summing to 20 min.", "Together these used 10 vCPU-hours.", "Its runs, timed or not, include those on the perfect crystal, but not any shared ones behind its elements' energies and its competing phases."]}}